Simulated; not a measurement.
{"formula": "Ag4(SO4)Te", "space_group": "P2_13", "property": "relaxed structure and formation energy", "method": {"name": "r²SCAN", "program": "dft", "known_error": "On oxides and halides in our tests, it missed measured formation enthalpies by 0.07 eV per atom and volumes by 1% on average. Its competing phases and elements may have used any of our builds. Put on one zero, their energies agreed within 0.13 meV per atom in nine of ten, but about one magnetic run in fifty ended in another state."}, "notes": ["A learned potential took the relaxation's first steps, and DFT finished it. No distortion of lower symmetry was looked for, except any that an order of spins or orbitals brings, so the crystal may be unstable against one.", "The values with spin–orbit coupling rest on a further run, with no atom moved. All the others leave it out.", "The hull is built from a list of measured and predicted phases of these elements, in the same method. Most of those were relaxed by a learned potential and then loosely by DFT, which in a few left the potential's cell as it was.", "In our tests the cohesive energies of 22 transition metals missed by 0.4 eV per atom on average, and a compound carries its elements' errors in proportion.", "A label such as Ag1 counts that element's sites, in the structure's order.", "A crystal with this formula and space group has been made, but this one began from another, predicted structure, and needn't have the same arrangement of atoms.", "The formation energy is relative to fcc Ag, trigonal Te, orthorhombic S₈ and O₂ molecules.", "Our list of phases has no other structure of this formula, so none was compared.", "r²SCAN puts Cu's and Ag's filled d levels too high, so such a compound's gap is typically 0.8 to 1.5 eV too narrow, and can close."], "structure": {"cell": {"a": 8.741}, "sites": [["Ag", "4a", 0.2593, 0.2593, 0.2593], ["Ag", "12b", 0.0418, 0.6524, 0.2756], ["Te", "4a", 0.5709, 0.5709, 0.5709], ["S", "4a", 0.8763, 0.8763, 0.8763], ["O", "4a", 0.9731, 0.9731, 0.9731], ["O", "12b", 0.0299, 0.2627, 0.7106]], "relaxed_in": "r²SCAN", "before_relaxation": {"source": "a calculated one from the Open Quantum Materials Database", "space_group": "P2_13", "cell": {"a": 8.751}, "sites": [["Ag", "4a", 0.2563, 0.2563, 0.2563], ["Ag", "12b", 0.046, 0.6556, 0.2778], ["Te", "4a", 0.5662, 0.5662, 0.5662], ["S", "4a", 0.8781, 0.8781, 0.8781], ["O", "4a", 0.9752, 0.9752, 0.9752], ["O", "12b", 0.0274, 0.2642, 0.7095]]}}, "values": {"formation_energy_eV_per_atom": -0.754, "energy_above_hull_meV_per_atom": 0, "cohesive_energy_eV_per_atom": 3.56, "band_gap_eV": 1.26, "gap_is_direct": false, "least_direct_gap_eV": 1.35, "density_g_per_cm3": 6.51, "volume_Å3_per_atom": 16.7, "magnetic_order": "none", "formation_energy_with_spin_orbit_eV_per_atom": -0.75, "band_gap_with_spin_orbit_eV": 1.22, "least_direct_gap_with_spin_orbit_eV": 1.29, "dimensions_of_bonding": 3, "is_polar": false, "nearest_neighbours_Å": {"S–O": 1.47, "Ag–O": 2.39, "Ag–Te": 2.78}, "neighbours": {"Ag1": "3 O at 2.39 Å and 3 Ag at 2.81 Å", "Ag2": "3 O (1 at 2.44, 1 at 2.70 and 1 at 2.93 Å), 2 Te at 2.78 and 2.83 Å and 3 Ag (1 at 2.81 and 2 at 2.95 Å)", "Te": "6 Ag (3 at 2.78 and 3 at 2.83 Å)", "S": "4 O (1 at 1.47 and 3 at 1.49 Å)", "O1": "1 S at 1.47 Å and 3 Ag at 2.70 Å", "O2": "1 S at 1.49 Å and 3 Ag (1 at 2.39, 1 at 2.44 and 1 at 2.93 Å)"}, "shortest_distances_of_other_pairs_Å": {"Ag–S": 3.22}, "lowest_mixture_of_other_formulas": [{"formula": "Ag3SO4", "space_group": "Fm-3m", "share_of_atoms": 0.619, "formation_energy_eV_per_atom": -0.901, "structure_is_from": "our own calculations"}, {"formula": "Ag2Te", "space_group": "P2_1/c", "share_of_atoms": 0.223, "formation_energy_eV_per_atom": -0.103, "structure_is_from": "our own calculations"}, {"formula": "Te2SO7", "space_group": "Pmn2_1", "share_of_atoms": 0.129, "formation_energy_eV_per_atom": -1.214, "structure_is_from": "the Materials Project"}, {"formula": "Ag2S", "space_group": "Cmcm", "share_of_atoms": 0.029, "formation_energy_eV_per_atom": -0.125, "structure_is_from": "the Materials Project"}], "energy_above_that_mixture_meV_per_atom": -13}, "notes_on_the_results": {"notes": ["Through its 3 O, Ag1 shares corners with 6 Ag (Ag–O–Ag 109 to 134°) and 3 S. Through its 2 Te and 3 O, Ag2 shares edges with 4 Ag and 1 S, and corners with 8 Ag (Ag–O/Te–Ag 105 to 134°) and 1 S. Through its 4 O, S shares edges with 3 Ag, and corners with 6 Ag.", "The relaxed crystal is itself among the listed phases, one from the Materials Project, and the Materials Project or the COD lists a sample in its space group.", "No moments survive from a start with parallel spins.", "The band gap is indirect, from a point near k = (0.4, 0.12, 0) to Γ. At their nearest, the two edges' k-points lie 0.30 Å⁻¹ apart. The least direct gap lies at Γ. Here k is in the reciprocal axes of the conventional cell."]}, "run_times": {"relaxation_and_ground_state": ["The learned potential PET-MAD, first guess at the structure, which DFT may not use (40 atoms): 17 s on 4 vCPUs (AMD EPYC).", "r²SCAN single point (40 atoms, 3×3×3 k-mesh, spin-polarised): 18 s on 16 vCPUs (AMD EPYC).", "r²SCAN single point, 2 runs (40 atoms): 32 s (3×3×3 k-mesh) and 52 s (54 k-points) on 4 vCPUs (AMD EPYC).", "r²SCAN relaxation (40 atoms, 3×3×3 k-mesh, 6 steps): 22 s on 16 vCPUs (AMD EPYC).", "r²SCAN single point with band energies, 3 runs (40 atoms, 3×3×3 k-mesh): from 20 s (bands at 15 k-points) to 30 s (bands at 32 k-points) on 16 vCPUs (AMD EPYC), summing to 76 s.", "r²SCAN+SOC single point with band energies (40 atoms, 3×3×3 k-mesh, bands at 12 k-points): 75 s on 16 vCPUs (AMD EPYC).", "Together these used 58 vCPU-minutes."]}}